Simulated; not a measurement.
{"material": "AlN with Sc on 27.1% of the cation sites, stress-free", "series": ["AlN with n Sc on cation sites, in a cell of 48 formula units, stress-free: the number n changes"], "method": "Plane-wave PAW DFT in our DFT code, with static nuclei, in a neutral periodic cell of 48 formula units, Al35Sc13N48. Structures were searched with the learned potential PET-MAD, which also proposed the steps, and relaxed on r²SCAN+rVV10's forces at the k-point (¼, ¼, ¼). Values in r²SCAN, PBEsol and LDA are each relaxed again in that functional, on its own lattice, and HSE06's are single points on the r²SCAN+rVV10 structures. Energies, gaps and charges are taken on four k-points that include Γ, after a search for lower electronic states, which also tries spin in the main method, and in the others if the gap is narrow. A gap is between the last filled and the first empty level there, a defect's included. The smooth cutoff is centred at 570 eV, or 510 eV in HSE06. The cell's size and c/a are free, and it keeps its hexagonal or cubic shape. The cations are in one fixed quasi-random arrangement. Coordinations are Hoppe's effective ones, with their weighted bond lengths. The layered structure is the wurtzite's own cell, relaxed with each column's mean buckling held at zero, so it needn't be a minimum. Rock salt and zinc blende have a quasi-random arrangement of their own. Two cells' levels are lined up by the mean electrostatic potential at their N atoms. There is no vibrational, surface or interface energy.", "known_errors": ["The checks against measurements give mean differences, for r²SCAN+rVV10 unless another method is named. Our marks were set beforehand. A value's is in brackets, and changes between compositions or stresses have to be within 50% of their size, with 80% going the right way.", "The lattice constant a, against AlScN and GaScN films: 0.8% off on 13 values (mark 1%); the changes are 31% off; 9 of 9 go the right way. This met our marks.", "The ratio c/a, against AlScN, AlBN, GaScN and ZnMgO films: 0.9% off on 20 values (mark 1.5%); the changes are 33% off; 12 of 12 go the right way. This met our marks.", "The HSE06 gap, against AlScN, AlBN, AlYN and ZnMgO films: 12% off on 13 values (mark 10%); the changes are 39% off; 7 of 8 go the right way. This missed our marks.", "The dopant's share past which rock salt is lower than wurtzite, against where it first appears in films: 33% off on 4 values (mark 25%). This missed our marks. It's 49% against 35 to 40% in AlScN, 37% against 58% in ZnMgO, and 19% against 30% in AlCrN.", "Other dopants weren't checked, nor the effects of vacancies or strain.", "VASP's r²SCAN+rVV10 differs by 1% on 7 energies (of 339 meV per formula unit on average).", "In undoped crystals, on 33 energies (of 350 meV per formula unit on average), the differences from the RPA are 3% for r²SCAN+rVV10, 5% for r²SCAN, 9% for PBEsol, 6% for LDA and 4% for HSE06.", "A doped cell's stress-free phases are searched twice, the second time harder. So a lower form may remain.", "Another quasi-random arrangement of the dopants changed 36 energies between phases by 5% on average, and 27 meV per formula unit at most."], "energy_over_the_wurtzite_phase_meV_per_formula_unit": {"layered hexagonal (held flat)": {"r²SCAN+rVV10": 100.6, "r²SCAN": 111.3, "PBEsol": 64.2, "LDA": 55.1, "HSE06": 98.8, "methods_agree_on_the_sign": "yes"}, "rock salt": {"r²SCAN+rVV10": 143.0, "r²SCAN": 188.0, "PBEsol": 61.6, "LDA": 39.8, "HSE06": 146.7, "methods_agree_on_the_sign": "yes"}, "zinc blende": {"r²SCAN+rVV10": 99.0, "r²SCAN": 98.1, "PBEsol": 92.8, "LDA": 96.0, "HSE06": 102.7, "methods_agree_on_the_sign": "yes"}}, "lowest_of_these": {"r²SCAN+rVV10": "wurtzite", "r²SCAN": "wurtzite", "PBEsol": "wurtzite", "LDA": "wurtzite", "HSE06": "wurtzite"}, "changes": {"from": "AlN, stress-free", "the layered hexagonal (held flat) phase's energy over the wurtzite phase's, in meV per formula unit": {"r²SCAN+rVV10": -116.8, "r²SCAN": -116.1, "PBEsol": -120.5, "LDA": -126.1, "HSE06": -117.1, "methods_agree_on_the_sign": "yes"}, "the rock salt phase's energy over the wurtzite phase's, in meV per formula unit": {"r²SCAN+rVV10": -157.9, "r²SCAN": -154.2, "PBEsol": -147.1, "LDA": -154.2, "HSE06": -143.7, "methods_agree_on_the_sign": "yes"}, "the zinc blende phase's energy over the wurtzite phase's, in meV per formula unit": {"r²SCAN+rVV10": 51.1, "r²SCAN": 49.8, "PBEsol": 48.3, "LDA": 50.9, "HSE06": 50.4, "methods_agree_on_the_sign": "yes"}, "the wurtzite phase's gap, in eV": {"r²SCAN+rVV10": -0.97, "r²SCAN": -0.95, "PBEsol": -0.7, "LDA": -1.04, "HSE06": -0.83, "methods_agree_on_the_sign": "yes"}, "the wurtzite phase's last filled and first empty levels, in eV": {"HSE06": [-0.06, -0.89]}}, "phases": {"wurtzite": {"search": "PET-MAD relaxed 51 starts, of which 51 kept this phase, and r²SCAN+rVV10 refined 2.", "r²SCAN+rVV10": {"a_A": 3.229, "c_A": 5.007, "c_over_a": 1.551, "mean_u": 0.3911, "least_and_most_buckling_of_a_column_A": [0.34, 0.63], "volume_per_cation_site_A3": 22.6, "by_element": {"Al": {"coordination": 4.0, "bond_A": 1.903, "bader_charge_e": 2.5}, "Sc": {"coordination": 4.0, "bond_A": 2.071, "bader_charge_e": 1.88}, "N": {"coordination": 3.8, "bond_A": 1.933, "bader_charge_e": -2.33}}}, "r²SCAN": {"a_A": 3.231, "c_A": 5.021}, "PBEsol": {"a_A": 3.235, "c_A": 4.997}, "LDA": {"a_A": 3.211, "c_A": 4.948}, "gap_eV": {"r²SCAN+rVV10": 3.92, "r²SCAN": 3.95, "PBEsol": 3.41, "LDA": 3.38, "HSE06": 4.8}}, "layered hexagonal (held flat)": {"r²SCAN+rVV10": {"a_A": 3.404, "c_A": 4.253, "c_over_a": 1.25, "mean_u": 0.5, "least_and_most_buckling_of_a_column_A": [0.0, 0.0], "volume_per_cation_site_A3": 21.34, "by_element": {"Al": {"coordination": 4.6, "bond_A": 1.97, "bader_charge_e": 2.51}, "Sc": {"coordination": 4.9, "bond_A": 2.103, "bader_charge_e": 1.88}, "N": {"coordination": 4.6, "bond_A": 2.0, "bader_charge_e": -2.34}}}, "r²SCAN": {"a_A": 3.408, "c_A": 4.26}, "PBEsol": {"a_A": 3.41, "c_A": 4.245}, "LDA": {"a_A": 3.384, "c_A": 4.204}, "gap_eV": {"r²SCAN+rVV10": 2.19, "r²SCAN": 2.21, "PBEsol": 1.78, "LDA": 1.73, "HSE06": 3.05}, "last_filled_and_first_empty_levels'_shifts_from_the_wurtzite_phase_eV": {"HSE06": [1.34, -0.4]}}, "rock salt": {"search": "PET-MAD relaxed 51 starts, of which 51 kept this phase, and r²SCAN+rVV10 refined 2.", "r²SCAN+rVV10": {"a_A": 4.18, "volume_per_cation_site_A3": 18.26, "by_element": {"Al": {"coordination": 5.9, "bond_A": 2.059, "bader_charge_e": 2.53}, "Sc": {"coordination": 5.9, "bond_A": 2.153, "bader_charge_e": 1.89}, "N": {"coordination": 5.8, "bond_A": 2.08, "bader_charge_e": -2.36}}}, "r²SCAN": {"a_A": 4.186}, "PBEsol": {"a_A": 4.181}, "LDA": {"a_A": 4.146}, "gap_eV": {"r²SCAN+rVV10": 1.98, "r²SCAN": 2.0, "PBEsol": 1.49, "LDA": 1.43, "HSE06": 2.8}, "last_filled_and_first_empty_levels'_shifts_from_the_wurtzite_phase_eV": {"HSE06": [1.13, -0.86]}}, "zinc blende": {"search": "PET-MAD relaxed 51 starts, of which 51 kept this phase, and r²SCAN+rVV10 refined 2.", "r²SCAN+rVV10": {"a_A": 4.5, "volume_per_cation_site_A3": 22.78, "by_element": {"Al": {"coordination": 4.0, "bond_A": 1.908, "bader_charge_e": 2.48}, "Sc": {"coordination": 4.0, "bond_A": 2.066, "bader_charge_e": 1.86}, "N": {"coordination": 3.8, "bond_A": 1.938, "bader_charge_e": -2.32}}}, "r²SCAN": {"a_A": 4.506}, "PBEsol": {"a_A": 4.504}, "LDA": {"a_A": 4.467}, "gap_eV": {"r²SCAN+rVV10": 3.37, "r²SCAN": 3.4, "PBEsol": 2.87, "LDA": 2.87, "HSE06": 4.15}, "last_filled_and_first_empty_levels'_shifts_from_the_wurtzite_phase_eV": {"HSE06": [-0.17, -0.81]}}}, "r²SCAN+rVV10_structure_of_the_wurtzite_phase": {"cell_A": [[9.686, 0.0, 0.0], [0.0, 11.184, 0.0], [0.0, 0.0, 10.014]], "fractional_positions": {"Al": "0.0001 0.0091 0.0008; 0.1621 0.2515 0.0026; 0.9987 0.1638 0.2517; 0.1617 0.4123 0.2491; 0.9944 0.0026 0.5026; 0.1535 0.2535 0.5009; 0.9951 0.1697 0.7519; 0.1576 0.4155 0.7532; 0.0030 0.4967 0.9995; 0.0022 0.6697 0.2573; 0.1563 0.9196 0.2572; 0.9947 0.4976 0.5039; 0.1569 0.7534 0.5050; 0.9948 0.6627 0.7452; 0.1583 0.9199 0.7475; 0.3294 0.1724 0.2619; 0.5034 0.4089 0.2580; 0.5090 0.2481 0.4987; 0.3324 0.4947 0.0074; 0.5009 0.7468 0.9977; 0.5074 0.9206 0.2575; 0.5096 0.7515 0.5056; 0.5049 0.9131 0.7464; 0.8367 0.2492 0.9997; 0.6703 0.1614 0.2583; 0.6738 0.9985 0.5045; 0.8344 0.2498 0.5038; 0.6752 0.1657 0.7466; 0.8377 0.4164 0.7539; 0.6636 0.4988 0.9981; 0.8379 0.9196 0.2567; 0.6768 0.5004 0.5058; 0.8346 0.7510 0.5050; 0.6733 0.6681 0.7508; 0.8395 0.9198 0.7467", "Sc": "0.1594 0.7507 0.9931; 0.3306 0.9989 0.0047; 0.5015 0.2525 0.0029; 0.3327 0.9949 0.4842; 0.3276 0.1650 0.7355; 0.5042 0.4173 0.7401; 0.3318 0.6714 0.2438; 0.3274 0.4962 0.4860; 0.3322 0.6684 0.7427; 0.6714 0.0002 0.9935; 0.8361 0.4134 0.2426; 0.8368 0.7502 0.9921; 0.6680 0.6689 0.2474", "N": "0.9994 0.0032 0.1929; 0.1626 0.2477 0.1950; 0.9957 0.1649 0.4420; 0.1449 0.4108 0.4360; 0.9987 0.0072 0.6909; 0.1466 0.2573 0.6891; 0.0001 0.1717 0.9431; 0.1664 0.4146 0.9462; 0.0136 0.5099 0.1882; 0.1544 0.7604 0.2000; 0.9976 0.6632 0.4492; 0.1455 0.9123 0.4443; 0.9981 0.4990 0.6938; 0.1486 0.7568 0.6965; 0.9981 0.6495 0.9308; 0.1535 0.9269 0.9360; 0.3315 0.0027 0.2250; 0.5018 0.2434 0.2134; 0.3291 0.1835 0.4547; 0.5183 0.4127 0.4504; 0.3328 0.9826 0.6946; 0.5147 0.2405 0.6876; 0.3217 0.1728 0.9441; 0.4975 0.4262 0.9462; 0.3342 0.4831 0.2054; 0.5012 0.7669 0.1855; 0.3329 0.6835 0.4586; 0.5202 0.9105 0.4449; 0.3168 0.4920 0.6903; 0.5171 0.7520 0.6924; 0.3399 0.6580 0.9596; 0.4996 0.9044 0.9341; 0.6705 0.9998 0.2036; 0.8330 0.2349 0.1896; 0.6727 0.1628 0.4480; 0.8338 0.4143 0.4506; 0.6714 0.9995 0.6970; 0.8345 0.2521 0.6939; 0.6788 0.1747 0.9339; 0.8345 0.4153 0.9503; 0.6539 0.4926 0.1868; 0.8471 0.7578 0.2004; 0.6712 0.6646 0.4543; 0.8352 0.9160 0.4484; 0.6852 0.5074 0.6948; 0.8352 0.7535 0.6982; 0.6582 0.6601 0.9431; 0.8499 0.9248 0.9337"}}, "run_times": ["one phase's search with PET-MAD, and its r²SCAN+rVV10 relaxations in our DFT code, 3 runs (96 atoms): 129 to 152 s each on 4 vCPUs (AMD EPYC).", "one phase's search with PET-MAD, and its r²SCAN+rVV10 relaxations in our DFT code, 3 runs (96 atoms): 166 to 236 s each on 8 vCPUs (AMD EPYC).", "one route's r²SCAN+rVV10 relaxations and elastic bands in our DFT code, with starts and steps from PET-MAD (96 atoms): 701 s on 4 vCPUs (AMD EPYC).", "r²SCAN+rVV10 single points in our DFT code, with a search for lower electronic states and Bader charges (96 atoms): 376 s on 16 vCPUs (AMD EPYC).", "the phases, bands and saddle relaxed again in r²SCAN, in our DFT code, with steps from PET-MAD (96 atoms): 555 s on 8 vCPUs (AMD EPYC).", "r²SCAN single points in our DFT code, with a search for lower electronic states (96 atoms): 195 s on 16 vCPUs (Intel Xeon).", "the phases, bands and saddle relaxed again in PBEsol, in our DFT code, with steps from PET-MAD (96 atoms): 424 s on 8 vCPUs (AMD EPYC).", "PBEsol single points in our DFT code, with a search for lower electronic states (96 atoms): 46 s on 16 vCPUs (Intel Xeon).", "the phases, bands and saddle relaxed again in LDA, in our DFT code, with steps from PET-MAD (96 atoms): 382 s on 8 vCPUs (AMD EPYC).", "LDA single points in our DFT code, with a search for lower electronic states (96 atoms): 45 s on 16 vCPUs (AMD EPYC).", "HSE06 single points in our DFT code, with a search for lower electronic states (96 atoms): 40 s on one H200."]}